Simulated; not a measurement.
{"formula": "CsKRuO4", "space_group": "P2_1/m", "property": "refractive index and optical absorption", "method": {"name": "r²SCAN by independent particles, moved to HSE06's gap, without excitons, local fields, phonons or spin–orbit coupling", "program": "dft", "known_error": "We have no test on magnets, and in our tests on 54 other crystals with direct gaps over 1.2 eV, it missed the refractive index measured below the gap by 3% on average."}, "notes": ["In a magnet one shift for all transitions is crude, and those within an ion's own shell, which colour many such crystals, are missing.", "The onsets share the error of HSE06's gap. In our one test on a magnet of a 4d or 5d metal HSE06's gap was about 2 eV wider than the measured one, and in 44 magnetic insulators of 3d metals it missed by 0.7 eV on average.", "The remaining notes are on the crystal's structure and ground state.", "r²SCAN can choose the wrong magnetic order, or give one to a crystal that really has none."], "caution": "The crystal's structure or ground state is in some doubt; see the notes after the results.", "structure": {"cell": {"a": 5.563, "b": 6.208, "c": 8.394, "beta": 104.15}, "sites": [["Cs", "2e", 0.1654, 0.25, 0.1216], ["K", "2e", 0.7886, 0.25, 0.4718], ["Ru", "2e", 0.4032, 0.25, 0.7324], ["O", "2e", 0.3009, 0.25, 0.5116], ["O", "2e", 0.7309, 0.25, 0.7816], ["O", "4f", 0.285, 0.0121, 0.7996]], "relaxed_in": "r²SCAN", "starting_structure": "a calculated one from the Alexandria database"}, "values": {"refractive_index_at_long_wavelengths": 1.86, "electronic_permittivity": 3.44, "refractive_index_at_589_nm": 1.92, "refractive_index_at_589_nm_by_polarisation": {"perpendicular to the ab plane": 1.88, "at 7° from a": 1.93, "at 7° from b": 1.96}, "birefringence_at_long_wavelengths": 0.058, "birefringence_at_589_nm": 0.074, "abbe_number": null, "onset_of_direct_absorption_at_1_per_μm_eV": 2.74, "onset_above_band_gap_eV": 0.05, "onset_of_direct_absorption_at_10_per_μm_eV": 2.85, "direct_absorption_at_589_nm_per_μm": 0, "efficiency_of_an_ideal_solar_cell_0.5_μm_thick_by_direct_absorption_percent": 4.9}, "ground_state": {"method": "r²SCAN", "program": "dft", "energy_above_hull_meV_per_atom": 27, "magnetic_order": "antiferromagnetic"}, "notes_on_the_results": {"notes": ["Every transition is moved up by 1.33 eV, which makes the least direct gap 2.70 eV, as in HSE06. That is also its band gap, to within 0.02 eV.", "The transition across r²SCAN's least direct gap is forbidden or nearly so: its Kane energy 2|p|²/m is under 0.01 eV. The first transition at that point whose mean Kane energy is 1 eV or more lies 2.39 eV higher.", "The polarisations' onsets lie close together: their spread, from where one reaches 1 per μm to where all do, is 0.06 eV.", "Up to 10 eV, the mean ε₂, smoothed by 0.1 eV, has 8 peaks, of which the lowest in energy and the most prominent are 0.55 at 2.9 eV, 5.7 at 5.0 eV, 5.3 at 7.2 eV and 5.0 at 8.0 eV.", "The mean index rises by 0.0767 from 656 to 486 nm, for an Abbe number of 12.0, which doesn't count, since the crystal absorbs at or near those wavelengths.", "Sunlight (AM1.5G) offers 4.1 mA/cm² above the band gap of 2.69 eV, of which a film 500 nm thick on a mirror, with no reflection at its front, absorbs 2.2. With only the radiative loss of a perfect absorber with that gap, a film's efficiency would be 4.9%.", "The remaining notes are on the crystal's structure and ground state.", "Without a U, the gap in r²SCAN of a compound with moments on an open d shell can be several times too narrow.", "The ground state leaves out spin–orbit coupling, which is strong on Ru, and can change or remove the moments, and with them the order and any gap."]}, "run_times": {"this_property": ["HSE06 single point with band energies (28 atoms, 18 k-points, bands at 7 k-points, spin-polarised): 33 s on 32 vCPUs (AMD EPYC).", "r²SCAN single point with independent-particle optics (28 atoms, 75 k-points, 244 bands, k·p interpolation between the k-points, spin-polarised): 3.4 min on 16 vCPUs (AMD EPYC).", "r²SCAN single point with independent-particle optics (28 atoms, 75 k-points, 1 k-point for the optics, 59 empty bands, spin-polarised): 65 s on 16 vCPUs (Intel Xeon).", "Together these used 90 vCPU-minutes."]}}